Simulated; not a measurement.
{"formula": "MgAlCrO4", "space_group": "Imma", "property": "relaxed structure and formation energy", "method": {"name": "r²SCAN+U (U = 1 eV on Cr)", "program": "dft", "known_error": "On oxides and halides with a U in our tests, it missed measured formation enthalpies by 0.03 eV per atom and volumes by 1% on average. Its competing phases and elements may have used any of our builds. Put on one zero, their energies agreed within 0.13 meV per atom in nine of ten, but about one magnetic run in fifty ended in another state."}, "notes": ["A learned potential took the relaxation's first steps, and DFT finished it. No distortion of lower symmetry was looked for, except any that an order of spins or orbitals brings, so the crystal may be unstable against one.", "The hull is built from a list of measured and predicted phases of these elements, in the same method. Most of those were relaxed by a learned potential and then loosely by DFT, which in a few left the potential's cell as it was.", "The energies of the metals with a U, and of O₂, F₂ and Cl₂, each have a shift that is fitted to measured formation enthalpies.", "A label such as O1 counts that element's sites, in the structure's order.", "The formation energy is relative to hcp Mg, fcc Al, Cr's fitted energy and O₂'s fitted energy.", "Our list of phases has no other structure of this formula, so none was compared.", "Its gap is called direct or indirect in the zone of the magnetic cell, which is twice as large as the crystal's primitive cell and folds its bands.", "In our tests on oxides, the gap in r²SCAN with a U missed measured ones by 0.5 eV on average, and was about as often too wide as too narrow.", "r²SCAN+U can choose the wrong magnetic order, or give one to a crystal that really has none."], "structure": {"cell": {"a": 5.765, "b": 5.825, "c": 8.265}, "sites": [["Mg", "4e", 0, 0.25, 0.6254], ["Al", "4c", 0.25, 0.25, 0.25], ["Cr", "4a", 0, 0, 0], ["O", "8h", 0, 0.0296, 0.2412], ["O", "8i", 0.2331, 0.25, 0.0198]], "relaxed_in": "r²SCAN+U (U = 1 eV on Cr)", "before_relaxation": {"source": "a calculated one, made by putting other elements into a structure from the Materials Project or the Crystallography Open Database and relaxing it with the learned potential PET-OMat", "space_group": "Imma", "cell": {"a": 5.831, "b": 5.944, "c": 8.341}, "sites": [["Mg", "4e", 0, 0.25, 0.6256], ["Al", "4c", 0.25, 0.25, 0.25], ["Cr", "4a", 0, 0, 0], ["O", "8h", 0, 0.0308, 0.2427], ["O", "8i", 0.232, 0.25, 0.0195]]}}, "values": {"formation_energy_eV_per_atom": -2.978, "energy_above_hull_meV_per_atom": 2, "band_gap_eV": 3.66, "gap_is_direct": false, "least_direct_gap_eV": 3.72, "density_g_per_cm3": 4.0, "volume_Å3_per_atom": 9.91, "magnetic_order": "antiferromagnetic", "kind_of_order_is_decided_in_this_method": true, "net_moment_μB_per_formula_unit": 0.0, "dimensions_of_bonding": 3, "is_polar": false, "nearest_neighbours_Å": {"Al–O": 1.91, "Mg–O": 1.95, "Cr–O": 1.99}, "neighbours": {"Mg": "4 O (2 at 1.95 and 2 at 1.97 Å) [MgO₄ tetrahedron, angles 104 to 112°]", "Al": "6 O (2 at 1.91 and 4 at 1.93 Å) [AlO₆ octahedron, angles 83 to 97°]", "Cr": "6 O (4 at 1.99 and 2 at 2.00 Å) [CrO₆ octahedron, angles 82 to 98°]", "O1": "2 Al at 1.93 Å, 1 Mg at 1.97 Å and 1 Cr at 2.00 Å", "O2": "1 Al at 1.91 Å, 1 Mg at 1.95 Å and 2 Cr at 1.99 Å"}, "shortest_distances_of_other_pairs_Å": {"Al–Al": 2.88, "Al–Cr": 2.91, "Cr–Cr": 2.91, "Mg–Cr": 3.39, "Mg–Al": 3.41, "Mg–Mg": 3.54}, "lowest_mixture_of_other_formulas": [{"formula": "MgAl2O4", "space_group": "Fd-3m", "share_of_atoms": 0.5, "formation_energy_eV_per_atom": -3.339, "structure_is_from": "the Materials Project"}, {"formula": "MgCr2O4", "space_group": "Fd-3m", "share_of_atoms": 0.5, "formation_energy_eV_per_atom": -2.621, "structure_is_from": "the Materials Project"}], "energy_above_that_mixture_meV_per_atom": 2}, "notes_on_the_results": {"notes": ["Through its 4 O, Mg shares corners with 6 Al and 6 Cr. Through its 6 O, Al shares edges with 2 Al and 4 Cr, and corners with 6 Mg. Through its 6 O, Cr shares edges with 4 Al and 2 Cr, and corners with 6 Mg.", "Occupations of the d shells' natural orbitals, out of 1 for each spin, with U = 1 eV on Cr: Cr, majority 0.99 × 2, 0.98, 0.31 × 2 and minority 0.25, 0.24, 0.09, 0.08 × 2."]}, "run_times": {"relaxation_and_ground_state": ["r²SCAN+U single point, 11 runs: from 6 s (14 atoms, 4×4×4 k-mesh, light settings) to 20 s (28 atoms, 32 k-points, spin-polarised, light settings) on 4 vCPUs (AMD EPYC), summing to 2.2 min.", "r²SCAN+U single point, 2 runs (spin-polarised): 7 s (14 atoms, 300 k-points) and 10 s (28 atoms, 150 k-points) on 16 vCPUs (AMD EPYC).", "r²SCAN+U relaxation, 2 runs (spin-polarised, 6 steps): 7 s (14 atoms, 4×4×4 k-mesh) and 9 s (28 atoms, 36 k-points) on 16 vCPUs.", "r²SCAN+U single point with band energies, 3 runs (28 atoms, 150 k-points, spin-polarised): from 11 s (bands at 7 k-points) to 21 s (bands at 72 k-points) on 16 vCPUs (AMD EPYC), summing to 46 s.", "Together these used 30 vCPU-minutes."]}}